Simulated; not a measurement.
{"formula": "CaAgSn3", "space_group": "Cm", "property": "Bader charges", "method": {"name": "r²SCAN, with Bader's analysis of the density", "program": "our DFT code", "known_error": "In our tests on over 100 crystals, our DFT code's and VASP's mean charges of an element differed by 0.01 e in the median, and by about 0.3 e at most, in perchlorates, where our DFT code's match a calculation with all the electrons."}, "notes": ["Sites are numbered by element in the order of the structure's list, and are given only where an element's atoms differ by 0.05 e or more.", "A Bader charge is not an oxidation state: in a salt it's usually smaller, and in an alloy it also counts how the atoms share the space.", "Our own script averages the atoms' charges, and gives any maximum of the density on a bond between two like atoms of a non-metal or metalloid to those atoms.", "Electrons between the atoms, as in an electride, count as an atom's unless the density has a maximum there.", "The values leave out spin–orbit coupling.", "The remaining notes are on the crystal's structure and ground state.", "r²SCAN puts grey tin, the reference for Sn, about 0.1 eV per atom too far below white tin, the metal (against the real difference in Mehl et al., arXiv:2010.07168). So a metal's formation energy can be about 0.1 eV too high for each Sn atom, as our fit to measured intermetallics also finds, with a wide scatter. That changes its energy above the hull only where elemental Sn is a competing phase."], "structure": {"cell": {"a": 12.507, "b": 4.362, "c": 5.472, "beta": 113.58}, "sites": [["Ca", "2a", 0, 0, 0], ["Ag", "2a", 0.3692, 0, 0.2541], ["Sn", "2a", 0.2714, 0, 0.6653], ["Sn", "2a", 0.6008, 0, 0.5434], ["Sn", "2a", 0.7243, 0, 0.1395]], "relaxed_in": "r²SCAN", "starting_structure": "a calculated one from the Alexandria database"}, "values": {"mean_charges_e": {"Ca": 1.43, "Ag": -0.56, "Sn": -0.29}, "charges_of_unlike_sites_e": {"Sn1": -0.24, "Sn2": -0.36, "Sn3": -0.27}, "mean_basin_volumes_Å3": {"Ca": 16.9, "Ag": 25.6, "Sn": 31.5}}, "ground_state": {"method": "r²SCAN", "program": "our DFT code", "energy_above_hull_meV_per_atom": 123, "magnetic_order": "none"}, "run_times": {"this_property": ["Our DFT code, r²SCAN single point with Bader charges (5 atoms, 720 k-points): 43 s on 4 vCPUs (Intel Xeon)."]}}